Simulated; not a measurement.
{"formula": "Sr2MgPd4Bi3", "space_group": "P-4m2", "property": "electric field gradients and quadrupole couplings", "method": {"name": "r²SCAN+rVV10", "program": "our DFT code", "known_error": "In our tests on 74 crystals, 83 quadrupole couplings of various elements lay typically 10% from the measured ones, and within 25% four times in five, though small ones can be far off."}, "notes": ["The gradients are for atoms at rest. Vzz is the tensor's principal value of largest size. A coupling is the size of eQVzz/h, for the isotope's tabulated quadrupole moment Q (Stone, IAEA, INDC(NDS)-0833, 2021, and for Bi arXiv:2503.19488). A site's number counts its element's sites in the structure's order. The gradients are calculated with harder PAW data than usual, which can change the gradients at elements other than Bi by about a tenth.", "Spin–orbit coupling is left out, which can move the gradients at and beside Bi. In our tests it moved some heavy elements' by next to nothing, and Bi's in Bi₂Se₃ by over half."], "caution": "Some of these results are doubtful; see the notes after them.", "values": {"sites": {"Sr": {"Vzz_1e21_V_per_m2": 1.01, "asymmetry": 0.54, "isotope": "87Sr", "quadrupole_coupling_size_MHz": 7.43, "highest_NQR_line_MHz": 1.21}, "Mg": {"Vzz_1e21_V_per_m2": 0.85, "asymmetry": 0.0, "isotope": "25Mg", "quadrupole_coupling_size_MHz": 4.11, "highest_NQR_line_MHz": 1.23}, "Pd1": {"Vzz_1e21_V_per_m2": 1.97, "asymmetry": 0.0, "isotope": "105Pd", "quadrupole_coupling_size_MHz": 31.5, "highest_NQR_line_MHz": 9.45}, "Pd2": {"Vzz_1e21_V_per_m2": 1.84, "asymmetry": 0.0, "isotope": "105Pd", "quadrupole_coupling_size_MHz": 29.4, "highest_NQR_line_MHz": 8.81}, "Pd3": {"Vzz_1e21_V_per_m2": 9.21, "asymmetry": 0.32, "isotope": "105Pd", "quadrupole_coupling_size_MHz": 147, "highest_NQR_line_MHz": 43.2}, "Bi1": {"Vzz_1e21_V_per_m2": -3.21, "asymmetry": 0.0, "Vzz_axis": "along c", "isotope": "209Bi", "quadrupole_coupling_size_MHz": 32.8, "highest_NQR_line_MHz": 5.46}, "Bi2": {"Vzz_1e21_V_per_m2": 7.94, "asymmetry": 0.27, "Vzz_axis": "along c (towards a neighbouring Pd)", "isotope": "209Bi", "quadrupole_coupling_size_MHz": 81.0, "highest_NQR_line_MHz": 13.4}}}, "structure": {"cell": {"a": 4.675, "c": 11.036}, "sites": [["Sr", "2g", 0, 0.5, 0.2626], ["Mg", "1a", 0, 0, 0], ["Pd", "1c", 0.5, 0.5, 0.5], ["Pd", "1d", 0, 0, 0.5], ["Pd", "2g", 0, 0.5, 0.8744], ["Bi", "1b", 0.5, 0.5, 0], ["Bi", "2g", 0, 0.5, 0.6308]], "relaxed_in": "r²SCAN+rVV10", "starting_structure": "a calculated one from the Alexandria database"}, "ground_state": {"method": "r²SCAN+rVV10", "program": "our DFT code", "energy_above_hull_meV_per_atom": 51, "magnetic_order": "none"}, "notes_on_the_results": {"notes": ["At Bi1, a coarser mesh of k-points changes the gradient by 8%.", "By Löwdin's projections, Bi1's p orbital along the axis of Vzz holds 1.23 electrons, and the two across it 1.29 each on average; Bi2's p orbital along the axis of Vzz holds 1.13 electrons, and the two across it 1.19 each on average. These counts move charge from anions to cations, so they compare only between sites with like neighbours, and to about 0.03 electron. In our tests an imbalance of under 0.2 electron followed the gradient poorly.", "The gradient at Pd1, Pd2 and Pd3 is what is left of large parts that cancel. In our repeats of gradients over 0.3 × 10²¹ V/m² that passed our other checks, our DFT code's and VASP's sizes differed by over a quarter at 3 of 36 sites of Pd and 12 of 55 of Pt.", "At Sr, Mg, Pd1, Pd2 and Pd3, a coarser mesh of k-points may change the gradient by up to a quarter, or by 0.04 × 10²¹ V/m² where it is small."]}, "run_times": {"this_property": ["Our DFT code, r²SCAN+rVV10 single point with electric field gradients, 2 runs (10 atoms, 800 eV cutoff): 56 s (768 k-points) and 1.8 min (1,620 k-points) on 16 vCPUs (AMD EPYC).", "Our DFT code, r²SCAN+rVV10 single point (10 atoms, 384 k-points): 59 s on 4 vCPUs (AMD EPYC).", "Together these used 47 vCPU-minutes."]}}